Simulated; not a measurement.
{"material": "amorphous Hf₈₁Si₁₀Zr₉ oxide", "family": "amorphous high-κ oxides", "design": {"base": "Hf", "second": "Si", "second_percent": 10, "third": "Zr", "third_percent": 9, "fourth": null, "fourth_percent": 0, "nitrogen": 0}, "nominal_atomic_percent": {"Hf": 27.0, "O": 66.67, "Si": 3.33, "Zr": 3.0}, "method": "One cell of this glass, which learned potentials quenched from the melt and DFT then relaxed. One cell's values scatter about the glass's. Springs kept the hot anions from pairing. So fast a quench leaves more disorder than a real glass has, and the composition may really crystallise or unmix. VASP then calculated the cells in r²SCAN+rVV10 at one k-point, without spin. A cell counts as relaxed if no force is over 0.15 eV/Å. A learned potential proposes how the ions follow a strain or a field, and directions in which it slides are pinned. That can leave one cell's modulus a fifth too high. The moduli are Voigt's averages, an upper bound. Neighbours are counted within 1.32 times the cation's usual distance to its three nearest anions, and their means are over the cations. The mean bond length averages each kind of bond's median. The formation energy is from the elements' crystals and molecules, whose runs had their own cutoff and k-meshes, with no correction. The electrons' responses are plain r²SCAN's. The spectrum is of independent electrons on a finer mesh, with the empty bands raised by HSE06's shift. Tauc's line is fitted where α is 30,000 to 200,000 per cm, and no gap is given where it ends well below the cells' lowest transitions. The index is at 633 nm, from ε∞ in a finite field, with that spectrum's dispersion.", "check_against_measurements": {"summary": "Against measurements on dense films and bulk glasses of oxides and oxynitrides, this method's mean error, and its root-mean-square error in a change, were: density 1% low and 5% (45 cases); Young's modulus 18% low and 21% (29 cases); index 1% high and 3% (34 cases); dielectric constant κ 3% low and 37% (76 cases); Tauc gap 13% low and 23% (31 cases, and 1 with no value). Over amorphous materials of all sorts, they were 1% high and 2% for 50 bond lengths, and 1% high and 13% for 53 coordination numbers. No formation energy or thermal conductivity was compared.", "properties": {"density": {"bar": "met", "least_change_taken_as_resolved": "12%"}, "Young's modulus": {"bar": "missed, with an error in a change of 21% (23% among films), against a bar of 11% and 64% for predicting no change", "least_change_taken_as_resolved": "26%"}, "refractive index": {"bar": "missed, with an error in a change of 4.1% among films, against a bar of 3.5% and 19% for predicting no change", "least_change_taken_as_resolved": "7%"}, "dielectric constant κ": {"bar": "missed, with an error in a change of 37% (45% among films), against a bar of 15% and 90% for predicting no change", "least_change_taken_as_resolved": "57%"}, "Tauc gap": {"bar": "missed, with an error in a change of 23%, against a bar of 9% and 39% for predicting no change", "least_change_taken_as_resolved": "26%"}, "mean bond length": {"bar": "missed, with an error in a change of 2.7% among films, against a bar of 2% and 22% for predicting no change", "least_change_taken_as_resolved": "4%"}, "mean coordination number": {"bar": "missed, with an error in a change of 13% (15% among films), against a bar of 10% and 69% for predicting no change", "least_change_taken_as_resolved": "17%"}}}, "atoms_in_the_cell": {"Hf": 27, "O": 68, "Si": 4, "Zr": 3}, "density_g_per_cm3": 8.22, "youngs_modulus_gpa": 141.027, "mean_coordination": 6.029, "mean_bond_length_angstrom": 2.067, "formation_energy_ev_per_atom": -3.607, "static_dielectric_constant": 16.643, "refractive_index": 2.03, "tauc_gap_ev": 5.593, "bulk_modulus_gpa": 117.956, "shear_modulus_gpa": 54.211, "electronic_dielectric_constant": 4.007, "hse06_gap_between_levels_at_gamma_ev": 5.169, "failures": [], "structure_from_the_learned_potential": {"cubic_cell_side_angstrom": 10.853, "positions_angstrom": {"Hf": [[1.878, 8.959, 7.353], [1.912, 0.861, 9.228], [9.034, 0.846, 9.185], [3.97, 0.889, 1.159], [1.029, 8.955, 0.047], [4.331, 4.249, 2.23], [3.089, 7.063, 1.774], [5.227, 1.46, 8.34], [4.483, 9.023, 9.554], [4.19, 6.229, 7.742], [0.02, 0.975, 1.281], [6.86, 10.176, 6.632], [10.254, 10.777, 6.33], [5.908, 5.827, 10.675], [2.335, 5.685, 5.209], [0.327, 8.297, 3.296], [10.789, 2.933, 4.067], [7.387, 3.474, 3.823], [7.072, 10.631, 0.794], [2.28, 2.752, 6.637], [8.733, 5.885, 2.105], [7.345, 2.839, 0.221], [4.255, 8.581, 4.633], [5.12, 1.258, 4.584], [9.014, 7.691, 7.182], [0.593, 4.814, 0.989], [1.986, 0.358, 4.267]], "O": [[0.34, 10.008, 4.454], [9.683, 1.473, 7.482], [9.945, 8.333, 10.813], [1.108, 5.194, 9.676], [1.012, 7.856, 9.091], [7.015, 8.223, 6.538], [5.762, 3.343, 8.072], [8.771, 0.962, 0.594], [0.364, 9.87, 1.789], [3.847, 1.788, 9.98], [9.144, 2.836, 9.81], [9.046, 3.222, 4.803], [7.262, 5.498, 3.408], [9.709, 5.457, 0.3], [0.75, 2.913, 0.491], [6.04, 1.294, 6.438], [2.105, 0.314, 0.465], [2.611, 9.829, 9.179], [4.068, 5.089, 9.46], [5.889, 7.751, 3.946], [8.382, 7.047, 9.048], [5.564, 10.242, 8.246], [5.494, 10.139, 5.049], [10.569, 4.608, 2.765], [2.748, 9.697, 5.638], [1.041, 7.257, 1.517], [4.107, 6.8, 5.65], [7.768, 10.111, 2.562], [5.363, 7.261, 9.428], [1.992, 6.45, 7.31], [3.354, 1.26, 7.598], [1.117, 7.082, 4.633], [7.59, 6.964, 0.682], [7.597, 9.288, 10.279], [3.062, 8.212, 0.163], [7.082, 1.412, 3.825], [6.519, 4.236, 5.534], [9.472, 7.445, 2.978], [5.264, 3.112, 3.55], [0.722, 1.506, 5.505], [6.105, 5.817, 7.28], [9.615, 1.182, 3.096], [10.334, 6.04, 7.854], [3.316, 2.781, 1.393], [5.533, 3.943, 0.59], [1.712, 2.852, 8.656], [3.257, 1.824, 5.1], [2.626, 5.111, 0.937], [5.056, 10.143, 0.333], [1.193, 4.006, 5.261], [8.661, 10.005, 7.718], [3.375, 4.419, 6.689], [3.848, 0.332, 3.127], [1.03, 10.79, 7.588], [8.652, 6.573, 5.644], [6.028, 1.481, 1.211], [1.181, 1.641, 2.888], [4.933, 6.227, 1.527], [10.703, 8.704, 6.721], [2.947, 8.516, 3.126], [6.99, 1.232, 9.591], [8.228, 4.247, 7.526], [7.39, 4.646, 10.042], [8.1, 3.658, 1.886], [3.756, 8.19, 7.781], [8.486, 10.588, 5.144], [3.175, 5.477, 3.406], [0.011, 0.214, 10.055]], "Si": [[8.452, 7.919, 10.43], [8.312, 0.342, 3.626], [0.916, 6.332, 8.535], [6.682, 4.271, 7.152]], "Zr": [[6.728, 6.508, 5.211], [9.213, 4.736, 9.148], [2.874, 3.698, 10.226]]}}, "structure_relaxed_by_dft": {"cubic_cell_side_angstrom": 10.833, "positions_angstrom": {"Hf": [[1.868, 8.952, 7.338], [1.883, 0.871, 9.215], [8.994, 0.799, 9.186], [3.969, 0.877, 1.158], [1.041, 8.964, 0.032], [4.334, 4.246, 2.223], [3.091, 7.047, 1.764], [5.21, 1.446, 8.326], [4.465, 9.011, 9.536], [4.192, 6.229, 7.724], [0.02, 0.983, 1.286], [6.845, 10.155, 6.618], [10.233, 10.766, 6.322], [5.886, 5.817, 10.63], [2.343, 5.679, 5.201], [0.348, 8.285, 3.283], [10.76, 2.94, 4.07], [7.365, 3.469, 3.821], [7.05, 10.604, 0.803], [2.265, 2.758, 6.623], [8.711, 5.874, 2.097], [7.321, 2.835, 0.218], [4.232, 8.581, 4.612], [5.108, 1.257, 4.578], [8.99, 7.661, 7.155], [0.602, 4.822, 0.987], [1.981, 0.367, 4.256]], "O": [[0.333, 10.0, 4.446], [9.667, 1.466, 7.501], [9.947, 8.31, 10.805], [1.135, 5.195, 9.669], [1.017, 7.849, 9.075], [6.996, 8.204, 6.499], [5.747, 3.332, 8.064], [8.749, 0.955, 0.598], [0.384, 9.853, 1.794], [3.845, 1.767, 9.972], [9.112, 2.808, 9.803], [9.015, 3.185, 4.811], [7.235, 5.49, 3.394], [9.691, 5.436, 0.292], [0.772, 2.907, 0.472], [6.028, 1.29, 6.425], [2.096, 0.311, 0.47], [2.6, 9.827, 9.167], [4.073, 5.098, 9.443], [5.838, 7.732, 3.888], [8.372, 7.041, 9.026], [5.557, 10.223, 8.234], [5.484, 10.116, 5.038], [10.538, 4.588, 2.752], [2.734, 9.696, 5.626], [1.049, 7.202, 1.522], [4.124, 6.801, 5.641], [7.765, 10.077, 2.563], [5.368, 7.27, 9.393], [1.996, 6.445, 7.291], [3.339, 1.262, 7.586], [1.136, 7.096, 4.653], [7.58, 6.966, 0.674], [7.63, 9.307, 10.239], [3.062, 8.198, 0.151], [7.063, 1.405, 3.811], [6.494, 4.229, 5.521], [9.474, 7.418, 2.976], [5.258, 3.103, 3.544], [0.717, 1.512, 5.507], [6.108, 5.809, 7.279], [9.601, 1.183, 3.09], [10.319, 6.023, 7.842], [3.316, 2.764, 1.408], [5.487, 3.921, 0.544], [1.717, 2.859, 8.64], [3.251, 1.826, 5.098], [2.645, 5.089, 0.944], [5.049, 10.102, 0.352], [1.197, 4.011, 5.25], [8.638, 9.983, 7.702], [3.374, 4.424, 6.677], [3.836, 0.321, 3.13], [1.022, 10.777, 7.58], [8.619, 6.522, 5.636], [6.011, 1.473, 1.225], [1.17, 1.661, 2.891], [4.934, 6.213, 1.507], [10.675, 8.69, 6.708], [2.909, 8.515, 3.104], [6.955, 1.221, 9.596], [8.219, 4.224, 7.513], [7.381, 4.645, 10.026], [8.071, 3.656, 1.883], [3.741, 8.19, 7.761], [8.468, 10.584, 5.145], [3.181, 5.485, 3.397], [0.003, 0.178, 10.05]], "Si": [[8.451, 7.91, 10.41], [8.296, 0.341, 3.621], [0.921, 6.324, 8.52], [6.671, 4.259, 7.139]], "Zr": [[6.685, 6.506, 5.185], [9.204, 4.708, 9.134], [2.902, 3.682, 10.22]]}}, "run_times": ["melt and quench on the learned potential PET-MAD-S 1.6 (with VASP's single points, to correct its pressure), 6 runs (99 to 102 atoms): 3,829 to 8,338 s each on 4 vCPUs (AMD EPYC, Intel Xeon).", "r²SCAN+rVV10 relaxation in VASP, 6 runs (99 to 102 atoms): 359 to 936 s each on 16 vCPUs (AMD EPYC, Intel Xeon).", "r²SCAN response to a field in VASP, 4 runs (99 to 102 atoms): 1,202 to 1,828 s each on 16 vCPUs (AMD EPYC).", "r²SCAN+rVV10 force constants in VASP, 4 runs (99 to 102 atoms): 517 to 1,114 s each on 16 vCPUs (AMD EPYC, Intel Xeon).", "r²SCAN+rVV10 elastic constants in VASP, 5 runs (99 to 102 atoms): 779 to 1,365 s each on 16 vCPUs (AMD EPYC, Intel Xeon).", "HSE06 levels in VASP, 4 runs (99 to 102 atoms): 232 to 307 s each on 16 vCPUs (AMD EPYC, Intel Xeon).", "r²SCAN optical spectrum in VASP, 4 runs (99 to 102 atoms): 457 to 744 s each on 16 vCPUs (Intel Xeon).", "r²SCAN+rVV10 elastic constants in VASP, with no result: 1,584 s on 16 vCPUs (AMD EPYC)."]}